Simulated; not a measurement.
{"material": "amorphous SiO₂/largely crystalline HfO₂ with an oxide layer of 50% Gd and 50% Ge", "family": "dipole layers between amorphous silica and largely crystalline hafnia", "design": {"dopant": "Ge", "codopant": "Gd", "share": 50}, "added_cations_1e14_per_cm2": {"Gd": 3.63, "Ge": 3.63}, "method": "Learned potentials made this structure. NEP89 quenched the two films, and PET-MAD relaxed them, and then, with every mass set to 25 u, melted the middle of the stack at 5000 K, held it at 3200 K for 4.5 ps, cooled it to 1400 K in 9 ps and then to 100 K, and relaxed it. r²SCAN in VASP at 420 eV (PAW, Γ point, dipole correction) then relaxed it for up to 12 steps, towards 0.12 eV/Å. Atoms tagged 0 stayed where the potentials put them, and those tagged 2 moved as one body. A threshold shift is the vacuum step of a blank, which is the same stack with a layer of HfO₂, less this stack's. The learned potential is poor for open 4f shells, so it melted Y in place of Gd, and only the DFT relaxation tells the two apart. There Gd is trivalent, with its 4f electrons held in the core, so their levels are left out of the gap. Our DFT code has no PAW file of Eu, Gd or Yb with 4f in the core, so VASP calculated these cells. The undoped ones are our DFT code's.", "check_against_measurements": "This method missed its check: for six elements, differences between mean shifts were 0.32 V off, where 0.25 was allowed and predicting no change gives 0.44. That supports a large change's direction, and not its size. The other quantities are unchecked. Measured with Gd alone, in other stacks: about −0.35 V from a cap of unknown dose, though +0.11 V without the gate's silicon overlayer (Caraveo-Frescas et al., Applied Physics Letters, 2012). No measured shift was compared for Ge.", "limits": "There is no silicon channel, gate metal or fixed charge, and the layer was put at the interface by hand. The potentials have no explicit long-range electrostatics. PET-MAD's energies favour large dipoles more than r²SCAN's do, so it probably exaggerates differences between layers. The slab's free faces can set its gap. The melt's height is fixed by an assumed volume for each oxide, which the added thickness mostly repeats.", "note": "This is one small glass. Its step scatters from glass to glass by 0.6 to 1.2 V, depending on the layer, so only the mean of many is a prediction. A state's shares are of its weight inside VASP's PAW spheres, and another division would give other shares.", "zero_of_the_shifts": "The blank only adds HfO₂ to HfO₂, which should shift nothing, yet its vacuum step lies 0.26 ± 0.05 V from that of the stack with no layer, for an unknown cause. So the zero of these shifts is unsure by about that much, and those from the blank were mostly more negative than the measured ones.", "threshold_shift_of_all_cells_V": {"mean": -0.28, "standard_error": 0.069, "cells": 125, "mean_from_the_stack_with_no_layer": -0.024}, "r2SCAN": {"vacuum_step_hafnia_less_silica_eV": -1.751, "slab_gap_eV": 3.743, "highest_filled_state_shares": {"O": 0.93, "Si": 0.0, "Hf": 0.02, "Gd": 0.03, "Ge": 0.02}, "lowest_empty_state_shares": {"O": 0.35, "Si": 0.0, "Hf": 0.29, "Gd": 0.05, "Ge": 0.3}, "threshold_shift_V": -0.04, "largest_force_left_eV_per_angstrom": 0.09, "dopants": {"Gd": {"effective_coordination_number": 5.48, "oxygen_bond_angstrom": 2.308, "share_of_its_oxygens_on_Si": 0.33, "share_of_its_oxygens_on_Hf": 0.67}, "Ge": {"effective_coordination_number": 4.18, "oxygen_bond_angstrom": 1.777, "share_of_its_oxygens_on_Si": 0.19, "share_of_its_oxygens_on_Hf": 0.62}}, "Si_O_Si_bridges": 44, "oxygens_on_one_Si": 8, "O_O_bonds": 0}, "structure_from_the_learned_potentials": {"cell_angstrom": [10.5, 10.5, 29.0], "elements": "O O Si O Si O Si O O O O Si O Si O O Si O O O O O O Si O O O O Si O O O Si Si Si O O Si O O Si O Si O O Si Si O O Si O Si Si O Si Si O O O O O O O O O O O Si O O Si Si Hf O O Hf O Hf Hf O O O O O O Hf O Hf O O O O O Hf Hf O Hf Hf O O Hf Hf O O Hf Hf Hf O O Hf O Hf O O O O O O Hf Hf O O O Hf O Hf O O O O O O O O O O O O Hf O O O Hf Hf Gd O O O O Gd Ge O O Ge O Gd Ge O O O O O Gd Ge O O", "tags": "1110001100010010101011111100111101111010010011000101000010111001101101012222221122122222112122221221112112112121112222121212112111211111211211211111111111111111111111", "positions_angstrom": [[7.073, 2.854, 10.606], [3.083, 5.269, 9.999], [1.641, 5.817, 10.443], [10.055, 2.446, 8.928], [4.059, 4.326, 5.978], [10.076, 6.903, 7.77], [4.172, 8.795, 13.607], [0.298, 2.458, 15.427], [9.13, 8.247, 5.891], [6.52, 6.773, 7.733], [8.006, 0.011, 5.823], [4.733, 9.418, 10.698], [5.602, 4.932, 5.912], [1.937, 6.441, 5.67], [1.352, 7.257, 9.706], [5.473, 0.71, 6.561], [6.166, 6.535, 13.466], [7.048, 4.171, 7.965], [6.985, 7.168, 12.223], [9.766, 10.467, 7.676], [9.084, 0.374, 10.128], [5.513, 8.316, 9.811], [1.852, 1.535, 10.297], [3.206, 1.339, 9.435], [5.51, 4.814, 9.691], [9.555, 6.777, 11.634], [3.003, 5.303, 5.132], [2.064, 6.485, 7.296], [9.305, 0.208, 11.721], [5.284, 7.738, 14.188], [0.621, 4.696, 9.886], [2.932, 8.629, 14.572], [3.913, 1.186, 6.405], [8.302, 7.761, 11.43], [6.997, 4.127, 9.573], [5.556, 0.142, 11.456], [1.611, 6.044, 12.066], [9.46, 9.825, 6.186], [8.518, 4.73, 9.788], [7.665, 1.368, 8.018], [1.809, 9.397, 5.928], [8.006, 7.77, 9.828], [6.841, 5.403, 6.91], [6.835, 9.361, 7.937], [8.739, 9.209, 12.017], [9.839, 3.752, 9.94], [6.793, 7.977, 8.792], [0.389, 10.054, 5.402], [3.007, 0.001, 5.695], [4.666, 0.814, 12.65], [3.948, 2.685, 5.686], [4.033, 4.322, 9.105], [1.074, 7.456, 8.131], [0.328, 6.162, 5.365], [9.141, 1.09, 8.692], [9.542, 6.713, 6.243], [3.08, 0.6, 12.36], [3.537, 4.511, 7.459], [3.765, 10.328, 9.772], [8.244, 1.211, 12.459], [9.62, 3.091, 11.401], [3.166, 1.264, 7.85], [1.465, 8.93, 7.49], [3.209, 1.688, 15.41], [4.072, 8.586, 11.99], [2.218, 7.992, 5.166], [0.341, 0.569, 12.185], [8.106, 2.732, 11.907], [8.254, 5.712, 6.13], [4.02, 2.762, 9.626], [6.946, 0.243, 7.067], [1.717, 1.464, 11.943], [9.831, 8.598, 23.43], [2.828, 2.101, 21.862], [8.076, 4.505, 23.857], [8.08, 0.691, 22.342], [9.826, 2.103, 21.859], [4.578, 0.691, 22.345], [6.153, 7.29, 19.733], [8.08, 0.926, 20.23], [2.828, 7.349, 21.845], [1.079, 9.743, 23.862], [1.342, 8.47, 19.051], [8.082, 9.747, 23.863], [9.83, 4.822, 22.042], [6.33, 8.6, 23.434], [6.328, 10.076, 22.053], [1.081, 5.937, 22.325], [4.468, 8.508, 19.607], [5.202, 3.674, 15.635], [4.576, 9.747, 23.868], [8.485, 8.154, 16.011], [9.834, 7.349, 21.842], [2.83, 3.354, 23.443], [6.329, 3.358, 23.438], [8.077, 2.061, 23.814], [2.644, 2.044, 19.684], [9.828, 3.356, 23.441], [9.831, 10.076, 22.047], [6.447, 3.805, 18.179], [0.882, 10.277, 18.206], [6.949, 4.125, 14.798], [4.581, 2.059, 23.818], [8.084, 3.522, 20.086], [4.853, 10.173, 18.61], [1.079, 0.69, 22.341], [9.979, 2.461, 19.794], [1.097, 6.21, 20.206], [1.079, 7.301, 23.801], [8.076, 4.9, 18.535], [1.08, 4.499, 23.859], [2.85, 7.136, 19.567], [10.061, 5.712, 14.177], [9.345, 1.003, 17.911], [6.329, 4.823, 22.037], [8.082, 7.307, 23.796], [6.324, 2.102, 21.858], [2.831, 4.82, 22.045], [9.514, 6.508, 15.95], [8.08, 5.94, 22.323], [6.427, 6.407, 17.915], [4.581, 4.504, 23.859], [8.057, 6.373, 20.127], [2.829, 8.598, 23.433], [0.841, 0.79, 20.118], [10.08, 7.408, 19.631], [1.075, 2.056, 23.815], [5.237, 9.818, 16.655], [9.502, 9.286, 18.972], [6.538, 1.033, 18.238], [6.331, 7.352, 21.844], [0.978, 9.932, 16.236], [4.643, 6.029, 20.208], [5.085, 2.192, 13.336], [4.19, 3.143, 19.072], [1.185, 3.348, 20.08], [4.583, 7.306, 23.796], [7.695, 3.746, 13.053], [6.27, 2.462, 19.692], [2.829, 10.074, 22.049], [9.541, 6.354, 18.038], [4.722, 0.974, 20.235], [4.58, 5.938, 22.324], [9.191, 2.562, 16.482], [5.356, 1.292, 15.581], [4.926, 10.236, 13.9], [1.972, 2.85, 12.705], [9.638, 3.617, 18.144], [2.931, 0.175, 18.522], [6.454, 7.973, 16.306], [0.208, 6.706, 12.94], [7.499, 2.19, 15.484], [8.419, 4.575, 16.246], [8.091, 10.409, 18.782], [0.863, 7.202, 16.114], [4.396, 4.67, 17.524], [1.282, 8.586, 15.169], [1.432, 1.964, 17.827], [2.582, 4.131, 16.067], [6.865, 9.063, 18.774], [5.296, 5.193, 13.353], [0.461, 8.329, 13.613], [3.531, 3.742, 13.944], [1.887, 2.519, 16.202], [7.12, 6.218, 14.774], [3.346, 6.477, 17.861]]}, "structure_after_r2SCAN": {"cell_angstrom": [10.5, 10.5, 29.0], "elements": "O O Si O Si O Si O O O O Si O Si O O Si O O O O O O Si O O O O Si O O O Si Si Si O O Si O O Si O Si O O Si Si O O Si O Si Si O Si Si O O O O O O O O O O O Si O O Si Si Hf O O Hf O Hf Hf O O O O O O Hf O Hf O O O O O Hf Hf O Hf Hf O O Hf Hf O O Hf Hf Hf O O Hf O Hf O O O O O O Hf Hf O O O Hf O Hf O O O O O O O O O O O O Hf O O O Hf Hf Gd O O O O Gd Ge O O Ge O Gd Ge O O O O O Gd Ge O O", "tags": "1110001100010010101011111100111101111010010011000101000010111001101101012222221122122222112122221221112112112121112222121212112111211111211211211111111111111111111111", "positions_angstrom": [[7.096, 2.805, 10.578], [3.102, 5.268, 9.981], [1.658, 5.798, 10.422], [10.055, 2.446, 8.928], [4.059, 4.326, 5.978], [10.076, 6.903, 7.77], [4.182, 8.605, 13.585], [0.273, 2.214, 15.414], [9.13, 8.247, 5.891], [6.52, 6.773, 7.733], [8.006, 0.011, 5.823], [4.725, 9.368, 10.699], [5.602, 4.932, 5.912], [1.937, 6.441, 5.67], [1.364, 7.247, 9.705], [5.473, 0.71, 6.561], [6.242, 6.371, 13.43], [7.048, 4.171, 7.965], [7.059, 7.001, 12.189], [9.766, 10.467, 7.676], [9.086, 0.338, 10.11], [5.514, 8.284, 9.806], [1.851, 1.49, 10.3], [3.206, 1.319, 9.434], [5.518, 4.777, 9.703], [9.61, 6.717, 11.562], [3.003, 5.303, 5.132], [2.064, 6.485, 7.296], [9.296, 0.125, 11.698], [5.377, 7.608, 14.112], [0.634, 4.678, 9.873], [2.957, 8.259, 14.532], [3.913, 1.186, 6.405], [8.334, 7.674, 11.392], [7.006, 4.099, 9.569], [5.551, 0.052, 11.511], [1.64, 5.969, 12.054], [9.46, 9.825, 6.186], [8.519, 4.71, 9.802], [7.665, 1.368, 8.018], [1.809, 9.397, 5.928], [8.015, 7.74, 9.804], [6.841, 5.403, 6.91], [6.835, 9.361, 7.937], [8.724, 9.13, 11.996], [9.849, 3.742, 9.945], [6.793, 7.977, 8.792], [0.389, 10.054, 5.402], [3.007, 0.001, 5.695], [4.626, 0.694, 12.695], [3.948, 2.685, 5.686], [4.04, 4.307, 9.099], [1.074, 7.456, 8.131], [0.328, 6.162, 5.365], [9.141, 1.09, 8.692], [9.542, 6.713, 6.243], [3.053, 0.511, 12.352], [3.537, 4.511, 7.459], [3.795, 10.32, 9.775], [8.251, 1.144, 12.43], [9.634, 3.056, 11.398], [3.166, 1.264, 7.85], [1.465, 8.93, 7.49], [3.192, 1.494, 15.43], [4.06, 8.489, 11.961], [2.218, 7.992, 5.166], [0.332, 0.464, 12.161], [8.121, 2.666, 11.881], [8.254, 5.712, 6.13], [4.008, 2.748, 9.627], [6.946, 0.243, 7.067], [1.692, 1.377, 11.94], [9.811, 8.246, 23.351], [2.807, 1.749, 21.782], [8.056, 4.153, 23.778], [8.06, 0.339, 22.262], [9.805, 1.751, 21.779], [4.558, 0.339, 22.266], [6.123, 6.966, 19.682], [8.024, 0.587, 20.155], [2.807, 6.997, 21.766], [1.059, 9.391, 23.783], [1.293, 8.166, 19.009], [8.062, 9.395, 23.783], [9.809, 4.47, 21.963], [6.31, 8.248, 23.355], [6.308, 9.724, 21.973], [1.06, 5.585, 22.246], [4.46, 8.198, 19.612], [5.183, 3.533, 15.655], [4.556, 9.394, 23.788], [8.474, 7.949, 16.082], [9.814, 6.997, 21.763], [2.809, 3.002, 23.364], [6.308, 3.006, 23.359], [8.057, 1.709, 23.735], [2.627, 1.719, 19.64], [9.807, 3.003, 23.361], [9.81, 9.724, 21.967], [6.46, 3.455, 18.149], [0.847, 9.974, 18.17], [6.918, 3.932, 14.783], [4.56, 1.707, 23.739], [8.084, 3.195, 20.042], [4.804, 9.846, 18.586], [1.059, 0.338, 22.261], [9.973, 2.152, 19.738], [1.081, 5.904, 20.136], [1.059, 6.949, 23.721], [8.063, 4.58, 18.489], [1.059, 4.147, 23.779], [2.814, 6.88, 19.517], [10.018, 5.572, 14.109], [9.308, 0.682, 17.814], [6.309, 4.47, 21.958], [8.062, 6.955, 23.717], [6.304, 1.75, 21.778], [2.811, 4.467, 21.965], [9.459, 6.283, 15.908], [8.06, 5.588, 22.244], [6.401, 6.068, 17.886], [4.56, 4.152, 23.779], [8.03, 6.044, 20.071], [2.808, 8.246, 23.353], [0.813, 0.474, 20.067], [10.06, 7.088, 19.572], [1.054, 1.704, 23.736], [5.141, 9.542, 16.638], [9.471, 8.973, 18.939], [6.5, 0.71, 18.15], [6.311, 7.0, 21.765], [1.043, 9.693, 16.217], [4.611, 5.697, 20.125], [5.061, 2.059, 13.396], [4.184, 2.796, 19.059], [1.165, 3.024, 20.039], [4.562, 6.954, 23.717], [7.688, 3.654, 13.04], [6.277, 2.115, 19.64], [2.809, 9.722, 21.97], [9.513, 6.046, 17.986], [4.727, 0.637, 20.181], [4.559, 5.586, 22.244], [9.15, 2.294, 16.424], [5.345, 1.095, 15.652], [4.834, 10.082, 13.926], [1.926, 2.741, 12.746], [9.612, 3.296, 18.092], [2.891, -0.15, 18.53], [6.408, 7.722, 16.31], [0.208, 6.584, 12.907], [7.46, 1.999, 15.422], [8.406, 4.324, 16.211], [8.061, 10.088, 18.684], [0.803, 6.976, 16.074], [4.392, 4.439, 17.583], [1.3, 8.35, 15.144], [1.396, 1.643, 17.82], [2.522, 3.908, 16.149], [6.816, 8.732, 18.71], [5.328, 5.053, 13.366], [0.452, 8.201, 13.595], [3.492, 3.646, 13.983], [1.849, 2.282, 16.216], [7.186, 6.03, 14.75], [3.356, 6.321, 17.8]]}, "run_times": ["melt and quench of 2 cells with the learned potential PET-MAD, 64 runs (166 atoms): 2,104 to 4,694 s each on 4 vCPUs (AMD EPYC, Intel Xeon).", "r²SCAN relaxation in VASP, 128 runs (166 atoms): 551 to 18,823 s each on 16 vCPUs (AMD EPYC, Intel Xeon).", "HSE06 single point in VASP, 4 runs (166 atoms): 1,430 to 2,333 s each on 16 vCPUs (AMD EPYC, Intel Xeon)."]}